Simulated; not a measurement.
{"formula": "RbAuF4", "space_group": "I4/mcm", "property": "effective masses", "method": {"name": "r²SCAN without spin–orbit coupling or phonons, as the bare bands' conductivity masses, averaged over each edge's carriers at 300 K", "program": "The DFT code and BoltzTraP2 26.3.1"}, "notes": ["A carrier's mass is the harmonic mean over directions.", "The distance to the next band is the least at one k-point, among the states within 0.1 eV of the edge.", "Spin–orbit coupling on its heavy atoms can change the masses markedly.", "Coordinates of k are in the reciprocal axes of the conventional cell.", "The remaining notes are on the crystal's structure and ground state.", "In our tests on compounds of Rh, Ir, Pd, Pt or Au with oxygen or a halogen, the gap in r²SCAN was typically 30 to 50% narrower than HSE06's, which may itself be too wide.", "With spin–orbit coupling a gap in r²SCAN is usually too narrow, so it needn't be nearer the real one than the gap without."], "caution": "Some of these results are doubtful; see the notes after them.", "values": {"electron_mass_mₑ": 5.5, "electron_masses_by_direction_mₑ": {"in the ab plane": 8.8, "along c": 3.2}, "electron_density_of_states_mass_mₑ": 7.8, "effective_density_of_conduction_states_at_300_K_per_cm3": 5.5e+20, "conduction_bottom_at": "zone-boundary point k = (0.5, 0.5, 0)", "distance_to_the_next_conduction_band_eV": 0.03, "hole_mass_mₑ": 8.1, "hole_masses_by_direction_mₑ": {"in the ab plane": 6.8, "along c": 13}, "hole_density_of_states_mass_mₑ": 12, "effective_density_of_valence_states_at_300_K_per_cm3": 1.1e+21, "valence_top_at": "zone-boundary point k = (0, 0, 1)", "distance_to_the_next_valence_band_eV": 0.0}, "structure": {"cell": {"a": 6.169, "c": 11.95}, "sites": [["Rb", "4a", 0, 0, 0.25], ["Au", "4d", 0, 0.5, 0], ["F", "16l", 0.1577, 0.6577, 0.1135]], "relaxed_in": "r²SCAN", "starting_structure": "a measured one from the Crystallography Open Database"}, "ground_state": {"method": "r²SCAN", "program": "dft", "energy_above_hull_meV_per_atom": 0, "magnetic_order": "none"}, "notes_on_the_results": {"on_the_method": {"known_error": "We have no test on bands as narrow as its electrons' and holes', whose masses depend strongly on the functional, and whose real carriers often hop as small polarons."}}, "run_times": {"this_property": ["r²SCAN single point with band energies, 2 runs (12 atoms, 36 k-points): 14 s (bands at 30 k-points) and 14 s (bands at 65 k-points) on 4 vCPUs (AMD EPYC).", "r²SCAN single point with band energies, 3 runs (12 atoms, 36 k-points): from 8 s (bands at 181 k-points) to 22 s (bands at 320 k-points) on 16 vCPUs (AMD EPYC), summing to 47 s.", "BoltzTraP2, band interpolation and Boltzmann transport (12 atoms, 8 bands, 244 irreducible k-points): 6 s on 4 vCPUs (AMD EPYC).", "Together these used 15 vCPU-minutes."]}}